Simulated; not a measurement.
{"formula": "Sr6CuRu2O12", "space_group": "C2/m", "property": "altermagnetism and spin splitting", "method": {"name": "r²SCAN+U (U = 3 eV on Cu)", "program": "dft", "known_error": "Its classing of a given order agreed with a second analysis for all 137 antiferromagnets in our tests, so it is as sure as the calculated order and structure."}, "notes": ["In the calculated order, spins are opposed in all of the Ru–Ru pairs at 3.93 Å and in none of the Cu–Ru pairs at 3.95 Å. The real crystal's pattern can be another.", "The remaining notes are on the crystal's structure and ground state.", "r²SCAN+U can choose the wrong magnetic order, or give one to a crystal that really has none.", "Where Cu is beyond divalent, the gap and the moments can be false: r²SCAN with a U gave both to LaCuO₃, whose films are paramagnetic metals (Wang et al., arXiv:2504.07369, 2025)."], "caution": "The crystal's structure or ground state is in some doubt; see the notes after the results.", "structure": {"cell": {"a": 16.726, "b": 5.575, "c": 6.817, "beta": 114.09}, "sites": [["Sr", "4i", 0.1128, 0, 0.7086], ["Sr", "4i", 0.2079, 0, 0.2879], ["Sr", "4i", 0.4522, 0, 0.7169], ["Cu", "2a", 0, 0, 0], ["Ru", "4i", 0.3329, 0, 0.0014], ["O", "4e", 0.25, 0.25, 0], ["O", "4i", 0.0536, 0, 0.3209], ["O", "4i", 0.2788, 0, 0.6808], ["O", "4i", 0.385, 0, 0.3206], ["O", "8j", 0.0879, 0.2615, -0.0006]], "relaxed_in": "r²SCAN+U (U = 3 eV on Cu)", "starting_structure": "a guess, made by putting other elements into another crystal's structure, and relaxing or resizing it with learned potentials"}, "values": {"is_altermagnet": false, "largest_spin_moment_within_a_sphere_μB": 1.44}, "ground_state": {"method": "r²SCAN+U", "program": "dft", "energy_above_hull_meV_per_atom": 0, "magnetic_order": "antiferromagnetic"}, "notes_on_the_results": {"notes": ["It isn't an altermagnet, since a translation takes one spin's atoms to the other's, which makes the two spins' bands the same at every k-point. None of the orders that were searched is one.", "The remaining notes are on the crystal's structure and ground state.", "The crystal has moments on Ru, which has no U, and in our tests on such compounds the gap in r²SCAN+U was typically a third of HSE06's.", "The ground state leaves out spin–orbit coupling, which is strong on Ru, and can change or remove the moments, and with them the order and any gap."]}}